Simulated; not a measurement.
{"formula": "BaCa2Sb2", "space_group": "P-3m1", "property": "infrared spectrum", "method": {"name": "r²SCAN+rVV10, from the harmonic vibrations at Γ and the Born charges, with the response to a field in r²SCAN", "program": "dft", "known_error": "In our tests of r²SCAN on 200 measured infrared and Raman lines of 41 crystals, half of the frequencies were within 1.6% and nine in ten within 7%, soft ones worst, but no intensity was compared with a measurement."}, "notes": ["By symmetry, the optical modes are 2A1g + 2Eg, seen in Raman spectra alone; and 2A2u + 2Eu, seen in infrared spectra alone.", "Only a few kinds of bond are examined in naming a mode's motion, so it may also stretch others.", "The lines are at their harmonic, transverse frequencies. Stability away from Γ wasn't calculated. Intensities are areas, averaged over directions and for a mole of the formula as it's written. A relative one has the largest as 100, and is null where symmetry forbids the line. Brackets give the direction of the field that is absorbed. Only the main shares of the kinetic energy are given.", "The values leave out spin–orbit coupling.", "The remaining notes are on the crystal's structure and ground state.", "The gap in r²SCAN+rVV10 is typically 20 to 30% too narrow, by our tests."], "structure": {"cell": {"a": 5.167, "c": 8.324}, "sites": [["Ba", "1a", 0, 0, 0], ["Ca", "2d", "1/3", "2/3", 0.3628], ["Sb", "2d", "1/3", "2/3", 0.7496]], "relaxed_in": "r²SCAN+rVV10", "starting_structure": "a calculated one, made by putting other elements into a structure from the Materials Project or the Crystallography Open Database and relaxing it with the learned potential PET-OMat"}, "values": {"infrared_active_lines": 4, "strongest_line_cm-1": 175, "its_intensity_km_per_mol": 560, "total_intensity_km_per_mol": 1049, "highest_polar_longitudinal_frequency_cm-1": 206, "lines": [{"frequency_cm-1": 74, "symmetry": "Eg", "relative_intensity": null, "raman_active": true, "kinetic_energy": "Sb 86%"}, {"frequency_cm-1": 77, "symmetry": "Eu (⊥ c)", "relative_intensity": 24, "raman_active": false, "kinetic_energy": "Ba 70%, Sb 23%"}, {"frequency_cm-1": 98, "symmetry": "A2u (∥ c)", "relative_intensity": 28, "raman_active": false, "kinetic_energy": "Ba 63%, Sb 37%"}, {"frequency_cm-1": 106, "symmetry": "A1g", "relative_intensity": null, "raman_active": true, "kinetic_energy": "Sb 100%"}, {"frequency_cm-1": 169, "symmetry": "A1g", "relative_intensity": null, "raman_active": true, "kinetic_energy": "Ca 100%", "motion": "stretches Ca–Sb"}, {"frequency_cm-1": 169, "symmetry": "A2u (∥ c)", "relative_intensity": 36, "raman_active": false, "kinetic_energy": "Ca 83%", "motion": "stretches Ca–Sb"}, {"frequency_cm-1": 175, "symmetry": "Eu (⊥ c)", "relative_intensity": 100, "raman_active": false, "kinetic_energy": "Ca 76%, Sb 24%", "motion": "stretches Ca–Sb"}, {"frequency_cm-1": 189, "symmetry": "Eg", "relative_intensity": null, "raman_active": true, "kinetic_energy": "Ca 86%", "motion": "stretches Ca–Sb"}]}, "ground_state": {"method": "r²SCAN+rVV10", "program": "dft", "energy_above_hull_meV_per_atom": 0, "magnetic_order": "none"}, "notes_on_the_results": {"notes": ["The Born charges, as means over directions and each element's atoms, are 2.46 for Ba, 1.81 for Ca and −3.04 for Sb."]}, "run_times": {"this_property": ["r²SCAN+rVV10 finite-difference Γ-point phonons with their ground state (5 atoms, 108 k-points): 19 s on 16 vCPUs (AMD EPYC).", "r²SCAN DFPT permittivity and Born charges with their ground state (5 atoms, 108 k-points, further k-points of its own for the field's response): 22 s on 4 vCPUs (AMD EPYC).", "Together these used 6.5 vCPU-minutes."]}}